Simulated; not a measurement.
{"formula": "Ti2TcGa", "space_group": "P4/mmm", "property": "electric field gradients and quadrupole couplings", "method": {"name": "r²SCAN", "program": "dft", "known_error": "In our tests on 74 crystals, 83 quadrupole couplings of various elements lay typically 10% from the measured ones, and within 25% four times in five, though small ones can be far off."}, "notes": ["The gradients are for atoms at rest. Vzz is the tensor's principal value of largest size. A coupling is the size of eQVzz/h, for the isotope's tabulated quadrupole moment Q (Stone, IAEA, INDC(NDS)-0833, 2021)."], "caution": "Some of these results are doubtful; see the notes after them.", "structure": {"cell": {"a": 3.179, "c": 6.004}, "sites": [["Ti", "2g", 0, 0, 0.2394], ["Tc", "1c", 0.5, 0.5, 0], ["Ga", "1d", 0.5, 0.5, 0.5]], "relaxed_in": "r²SCAN", "starting_structure": "a calculated one from the Open Quantum Materials Database"}, "values": {"sites": {"Ti": {"Vzz_1e21_V_per_m2": -1.27, "asymmetry": 0.0, "isotope": "49Ti", "quadrupole_coupling_size_MHz": 7.61, "highest_NQR_line_MHz": 1.63}, "Tc": {"Vzz_1e21_V_per_m2": 6.5, "asymmetry": 0.0, "isotope": "99Tc", "quadrupole_coupling_size_MHz": 20.3, "highest_NQR_line_MHz": 3.38}, "Ga": {"Vzz_1e21_V_per_m2": -2.55, "asymmetry": 0.0, "Vzz_axis": "along c (towards a neighbouring Tc)", "isotope": "69Ga", "quadrupole_coupling_size_MHz": 10.5, "highest_NQR_line_MHz": 5.26}}}, "ground_state": {"method": "r²SCAN", "program": "dft", "energy_above_hull_meV_per_atom": 9, "magnetic_order": "none"}, "notes_on_the_results": {"notes": ["By Löwdin's projections, Ga's p orbital along the axis of Vzz holds 0.98 electrons, and the two across it 0.87 each on average. These counts move charge from anions to cations, so they compare only between sites with like neighbours, and to about 0.03 electron. In our tests an imbalance of under 0.2 electron followed the gradient poorly.", "At Ti and Tc, a coarser mesh of k-points may change the gradient by up to a quarter, or by 0.04 × 10²¹ V/m² where it is small.", "The remaining notes are on the crystal's structure and ground state.", "The crystal lies 9 meV per atom above another structure of this formula, one from our own calculations in space group Cmcm."]}, "run_times": {"this_property": ["r²SCAN single point with electric field gradients (4 atoms, 16,250 k-points): 18 s on 16 vCPUs (Intel Xeon).", "r²SCAN single point with electric field gradients (4 atoms, 6,498 k-points): 39 s on 4 vCPUs (Intel Xeon).", "r²SCAN single point (4 atoms, 3,388 k-points): 21 s on 4 vCPUs (Intel Xeon).", "Together these used 8.8 vCPU-minutes."]}}